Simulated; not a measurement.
{"subject": "Diffusion of one W adatom on Ru(0001) with Sb in a quarter of its top layer", "series": ["Adatoms on Ru(0001) with Sb in a quarter of its top layer, in which the adatom changes", "W adatoms on Ru(0001), with a solute in a quarter of its top layer, in which the solute changes"], "substrate": "The cell has Ru₆₀Sb₄ and one adatom, in 10.76 × 10.76 Å at 60°, and is 21.9 Å high. It was cut from the hcp crystal (a = 2.691 Å in PBEsol, and r²SCAN+rVV10's c/a of 1.577), with close-packed rows along x, and its lowest 32 atoms are held. The added element's arrangement is a chosen model, p(2×2), and wasn't compared with others, such as mixed, clustered or misfitted ones. The clean slab was relaxed in each semilocal method, also from one random shake, which found nothing lower by over 0.02 eV. No other reconstruction was tried, whatever the real face does.", "method": {"PBEsol": "Plane-wave PAW in the DFT code, with a cutoff of 420 eV (the middle of a smooth one), 3 × 3 k-points centred on Γ, Gaussian smearing of 0.15 eV extrapolated to zero, and a dipole correction. Sites and saddles were run without spin, unless a test of each found a lower magnetic state. Each site and saddle is converged to 0.03 eV/Å on DFT's own forces, and each saddle's DFT curvature along its path is negative or nearly zero, unless a doubt says otherwise. Forces had an SCF tolerance of 1e-6 eV an atom, which is looser than the default. Each energy had the default, and the program's search for lower electronic states. In a magnetic slab that search keeps the order of the slab's moments.", "r²SCAN+rVV10": "Converged in the same way at its own lattice constant (+0.2%), with a cutoff of 450 eV. Its points began at PBEsol's, and it had no search of its own for other sites or paths.", "RPBE": "Converged in the same way at its own lattice constant (+1.6%), with a cutoff of 420 eV. Its points began at PBEsol's, and it had no search of its own for other sites or paths.", "search": "The learned potential PET-MAD-S v1.6.0 and then PET-OMAD-S v1.0.0, corrected to this case's 37 PBEsol points, proposed the structures. From 9 unlike places it found 4 sites and traced 14 paths between sites, and 6 exchanges with one surface atom, of which DFT followed the lowest if it came within about 0.6 eV of the hops. Every energy here is DFT's, but which sites a saddle joins, and the stability of each point in other directions, rest on that corrected potential.", "left_out": "The energies have no zero-point or thermal part, and no spin–orbit coupling. The cell is neutral, and the surface has no defects but those named."}, "known_errors": ["No measurement on a strained, capped, alloyed or partly covered metal was compared. Against 87 measured barriers on flat faces, mostly of metals, r²SCAN+rVV10's median error is 26% (0.08 eV), more often too high than too low, which misses our mark of 20%. Between cases that share an adatom or a substrate and differ by over 0.1 eV, it has the right order in 169 of 186 pairs, with a mean error of 47% of the mean difference. The measurements have errors too, and those of different laboratories sometimes differ severalfold. On the 67 that all three have, the median errors are 25% in r²SCAN+rVV10, 26% in PBEsol and 19% in RPBE.", "Against 26 measured adsorption energies of metal atoms, nearly all on metals, r²SCAN+rVV10's median error is 26% (0.53 eV; always guessing the measured median gives 15%), and it binds too strongly in 21. That misses our mark of 10%.", "A harder search from other starts, begun on another potential, was made for 24 random cases of this sort. It changed none of 31 barriers by over 0.03 eV, and 2 more had a value in only one of the searches. Rearranged structures are only met by chance, and it met one over 0.1 eV below the usual search's lowest in 1 of those cases. In one its lowest site was 1.6 eV (20%) higher.", "In 15 random cases on flat metals, two more layers with a finer k-mesh and more vacuum changed barriers by a mean of 0.01 eV (2% of their mean size) and at most 0.03 eV, and adsorption energies by a mean of 0.04 eV (1% or less of their mean size) and at most 0.14 eV. In 1 case the larger cell gave no barrier. In one more the two cells' lowest sites were unlike structures, 2.8 eV apart.", "In 11 random cases on flat metals, a wider cell changed barriers by a mean of 0.01 eV (3% of their mean size) and at most 0.07 eV, and adsorption energies by a mean of 0.04 eV (1% of their mean size) and at most 0.11 eV. In one more the two cells' lowest sites were unlike structures, 1.1 eV apart."], "meanings": "An adsorption energy is from the clean slab and the free atom, and is negative where the atom binds. A barrier for hopping is the highest saddle on the lowest route that was found from the adatom's lowest site to a copy of it, less that site's energy. A structure counts as rearranged, and not as a site, if an atom of the slab has left its place, or if the adatom lies over 2 Å below where it would touch the slab from above (by covalent radii). In an exchange the adatom takes a surface atom's place, and that atom becomes the adatom. Its barrier also counts from the lowest site.", "doubts": ["Some of these results are doubtful; see the notes after them."], "energies_eV": {"barrier for hopping, in the easiest direction": {"PBEsol": 1.486, "r²SCAN+rVV10": 1.35, "RPBE": 1.296}, "barrier for exchange with a surface atom": {"PBEsol": 1.258, "r²SCAN+rVV10": 1.007, "RPBE": 0.983}, "adsorption energy": {"PBEsol": -6.754, "r²SCAN+rVV10": -5.766, "RPBE": -5.455}, "energy after an exchange, from the adatom's lowest site": {"PBEsol": -3.147}, "adsorption energy in the rearranged structure": {"PBEsol": -9.849}}, "agreement_between_methods": ["The barrier for hopping spans 0.190 eV among these 3 methods, or 14% of their mean size.", "The adsorption energy spans 1.299 eV among these 3 methods, or 22% of their mean size.", "Of the easiest hop and exchange, exchange is lower in PBEsol, r²SCAN+rVV10 and RPBE.", "They agree on the sign of each energy that more than one of them gives."], "routes_in_PBEsol": {"barrier for hopping, in the easiest direction": "Routes of this height span the whole plane. On the corrected potential one of them has 4 moves, of 0.2, 3.0, 3.0 and 0.2 Å, and advances by (2.7, -4.7) Å. A move of under 0.3 Å is the surface's own rearrangement, such as a dimer's flip.", "barrier for exchange with a surface atom": "On the corrected potential the Sb atom that is pushed out ends 5.0 Å from where the adatom was."}, "sites_and_saddles_in_PBEsol": {"lowest site": {"place": "an hcp hollow (above an atom of the second layer)", "nearest_neighbours_A": "3 Ru at 2.32", "height_over_the_clean_slab's_outermost_atom_A": 1.3, "most_displaced_atom_of_the_slab": "Ru, by 0.17 Å", "adatom's_Bader_charge_e": 0.45, "adatom's_Hirshfeld_moment_muB": 0.0, "change_in_the_work_function_eV": -0.52, "atoms_around_the_adatom_A": "W 0.00 0.00 0.00; Ru 0.00 1.65 -1.62; Ru -1.43 -0.83 -1.62; Ru 1.43 -0.83 -1.62; Sb 0.00 -3.16 -1.32; Sb 2.74 1.58 -1.32; Sb -2.74 1.58 -1.32; Ru 0.00 0.00 -3.83"}, "saddle of the hop": {"energy_over_the_lowest_site_eV": 1.486, "nearest_neighbours_A": "1 Ru at 2.21, 1 Ru at 2.43", "height_over_the_clean_slab's_outermost_atom_A": 1.25, "most_displaced_atom_of_the_slab": "Sb, by 0.82 Å", "adatom's_Bader_charge_e": 0.42, "adatom's_Hirshfeld_moment_muB": 0.0, "change_in_the_work_function_eV": -0.33, "adatom's_rough_share_of_the_motion_along_the_path": 0.73, "atoms_around_the_adatom_A": "W 0.00 0.00 0.00; Ru -0.47 -1.28 -1.74; Ru -1.39 1.33 -1.48; Sb 1.37 1.80 -1.31; Ru 2.25 -0.78 -1.58; Ru -3.02 -0.97 -1.70; Sb -1.62 -3.26 -0.43; Ru 1.04 -3.37 -1.66; Ru 1.09 -0.16 -3.78; Ru -1.61 -0.14 -3.77"}, "saddle of the exchange": {"energy_over_the_lowest_site_eV": 1.258, "nearest_neighbours_A": "1 Ru at 2.26, 1 Ru at 2.29, 1 Sb at 2.65", "height_over_the_clean_slab's_outermost_atom_A": 1.1, "most_displaced_atom_of_the_slab": "Sb, by 1.86 Å, with its neighbours 1 Ru at 2.57, 1 Ru at 2.63, 1 W at 2.65, 1 Ru at 3.00 Å", "adatom's_Bader_charge_e": 0.5, "adatom's_Hirshfeld_moment_muB": 0.0, "change_in_the_work_function_eV": -0.26, "adatom's_rough_share_of_the_motion_along_the_path": 0.52, "atoms_around_the_adatom_A": "W 0.00 0.00 0.00; Ru -1.29 1.07 -1.51; Ru 1.54 0.77 -1.51; Sb -0.03 -2.63 0.31; Ru -2.14 -1.47 -1.48; Ru 2.74 -1.49 -1.54; Ru 0.16 3.22 -1.51; Ru -1.12 -0.68 -3.61; Ru 1.51 -0.69 -3.63; Ru 0.20 1.66 -3.64"}, "end of the exchange": {"energy_over_the_lowest_site_eV": -3.147, "nearest_neighbours_A": "3 Ru at 2.60, 2 Ru at 2.62, 2 Ru at 2.64, 2 Ru at 2.67", "height_over_the_clean_slab's_outermost_atom_A": -0.42, "most_displaced_atom_of_the_slab": "Sb, by 3.19 Å, with its neighbours 2 Ru at 2.59, 1 Ru at 2.82 Å", "place": "in the place of the atom that it pushed out", "adatom's_Bader_charge_e": 0.78, "adatom's_Hirshfeld_moment_muB": 0.0, "change_in_the_work_function_eV": 0.11, "atoms_around_the_adatom_A": "W 0.00 0.00 0.00; Ru -1.33 0.78 -2.10; Ru 0.01 -1.54 -2.10; Ru 1.35 0.78 -2.09; Ru 1.29 2.28 -0.01; Ru 2.62 -0.02 -0.01; Ru -1.29 2.30 -0.02; Ru 1.35 -2.27 -0.02; Ru -2.67 0.06 -0.02; Ru -1.28 -2.35 -0.02; Sb -2.33 -1.35 2.13; Ru -2.69 -1.56 -2.07; Ru 0.00 3.11 -2.08; Ru 2.70 -1.56 -2.08"}, "rearranged structure": {"energy_over_the_lowest_site_eV": -3.095, "nearest_neighbours_A": "4 Ru at 2.61, 1 Ru at 2.63, 2 Ru at 2.65, 2 Ru at 2.71, 1 Sb at 2.85", "height_over_the_clean_slab's_outermost_atom_A": -0.4, "most_displaced_atom_of_the_slab": "Sb, by 2.53 Å, with its neighbours 2 Ru at 2.62, 1 W at 2.85 Å", "adatom's_Bader_charge_e": 0.74, "adatom's_Hirshfeld_moment_muB": 0.0, "change_in_the_work_function_eV": 0.09, "atoms_around_the_adatom_A": "W 0.00 0.00 0.00; Ru -0.03 -1.53 -2.11; Ru 1.31 0.79 -2.11; Ru 2.61 0.01 -0.03; Ru 1.30 -2.26 -0.03; Ru -1.38 0.79 -2.10; Ru -1.36 -2.28 -0.04; Ru 1.29 2.32 -0.04; Ru -1.34 2.36 -0.02; Ru -2.71 -0.02 -0.02; Sb -1.61 0.93 2.16; Ru 2.66 -1.53 -2.10; Ru -0.02 3.13 -2.12; Ru -2.73 -1.55 -2.12"}}, "clean_surface": {"work_function_eV": {"PBEsol": 4.6, "r²SCAN+rVV10": 4.6, "RPBE": 4.33}, "top_layer's_d_band_centre_from_the_Fermi_level_eV": {"PBEsol": {"Ru": -1.45}}, "largest_Hirshfeld_moment_of_an_atom_muB": {"PBEsol": 0.0, "r²SCAN+rVV10": 0.49, "RPBE": 0.0}}, "free_atom": {"moment_muB": {"PBEsol": 6.0, "r²SCAN+rVV10": 6.0, "RPBE": 6.0}, "note": "Each is that method's lowest state, while the real atom has 4 unpaired electrons (by ASE's table)."}, "notes_on_the_results": {"doubts": ["The search met a structure in which the atom has gone beneath the surface, or displaced or reacted with its atoms, and which is 3.10 eV lower in PBEsol. So any barriers are those of a metastable adatom, and the barrier to that structure, which wasn't calculated, may be lower.", "In PBEsol a path between sites that is lower than the hop leads down into a rearranged structure, on the corrected potential. It wasn't counted as a hop, so the atom may well sink or react before it hops, and no rates are given.", "For the lowest site, the program warned in r²SCAN+rVV10 that it couldn't confirm the electronic state as the lowest.", "The clean slab is magnetic in r²SCAN+rVV10 (up to 0.49 μB on an atom), but not in PBEsol and RPBE. That magnetism may be an error of the functional, which its values then carry."]}, "run_times": ["r²SCAN+rVV10 relaxation of a bulk metal in the DFT code (2 atoms): 12 s on 8 vCPUs (AMD EPYC).", "r²SCAN+rVV10 relaxation of a clean slab (64 atoms): 920 s on 16 vCPUs (AMD EPYC).", "PBEsol relaxation of a bulk metal in the DFT code (2 atoms): 8 s on 8 vCPUs (AMD EPYC).", "PBEsol relaxation of a clean slab, 2 runs (64 atoms): 103 to 359 s each on 16 vCPUs (AMD EPYC).", "search for sites and paths on the learned potential PET-MAD-S v1.6.0 (65 atoms): 908 s on 8 vCPUs (AMD EPYC).", "PBEsol single points that steer the search in the DFT code, 13 runs (65 atoms): 9 to 29 s each on one H100.", "search for sites and paths on the learned potential PET-OMAD-S v1.0.0, corrected to the DFT points so far, 3 runs (65 atoms): 282 to 474 s each on 16 vCPUs (AMD EPYC, Intel Xeon).", "search for sites and paths on the learned potential PET-OMAD-S v1.0.0, corrected to the DFT points so far (65 atoms): 739 s on 8 vCPUs (AMD EPYC).", "PBEsol points that settle a minimum, and its search for lower states, in the DFT code, 3 runs (65 atoms): 29 to 40 s each on one H100.", "PBEsol points that settle a saddle, and its search for lower states, in the DFT code, 2 runs (65 atoms): 42 to 47 s each on one H100.", "PBEsol single point of a clean slab, with the search for lower states, in the DFT code (64 atoms): 216 s on 16 vCPUs (AMD EPYC).", "PBEsol states of a free atom in the DFT code (1 atoms): 13 s on 8 vCPUs (AMD EPYC).", "PBEsol single points for the adatom's vibrations in the DFT code, 2 runs (65 atoms): 20 to 32 s each on one H100.", "r²SCAN+rVV10 single point of a clean slab, with the search for lower states, in the DFT code (64 atoms): 425 s on 16 vCPUs (AMD EPYC).", "r²SCAN+rVV10 states of a free atom in the DFT code (1 atoms): 31 s on 8 vCPUs (AMD EPYC).", "r²SCAN+rVV10 points that settle a minimum, and its search for lower states, in the DFT code (65 atoms): 84 s on one H100.", "r²SCAN+rVV10 points that settle a saddle, and its search for lower states, in the DFT code, 2 runs (65 atoms): 58 to 98 s each on one H100.", "RPBE relaxation of a bulk metal in the DFT code (2 atoms): 8 s on 8 vCPUs (AMD EPYC).", "RPBE relaxation of a clean slab, 2 runs (64 atoms): 139 to 420 s each on 16 vCPUs (AMD EPYC).", "RPBE single point of a clean slab, with the search for lower states, in the DFT code (64 atoms): 388 s on 16 vCPUs (Intel Xeon).", "RPBE states of a free atom in the DFT code (1 atoms): 13 s on 8 vCPUs (AMD EPYC).", "RPBE points that settle a minimum, and its search for lower states, in the DFT code (65 atoms): 25 s on one H100.", "RPBE points that settle a saddle, and its search for lower states, in the DFT code, 2 runs (65 atoms): 34 to 39 s each on one H100."]}